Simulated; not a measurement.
{"formula": "Ti3CO2", "space_group": "Fddd", "property": "Bader charges", "method": {"name": "r²SCAN, with Bader's analysis of the density", "program": "our DFT code", "known_error": "In our tests on over 100 crystals, our DFT code's and VASP's mean charges of an element differed by 0.01 e in the median, and by about 0.3 e at most, in perchlorates, where our DFT code's match a calculation with all the electrons."}, "notes": ["A Bader charge is not an oxidation state: in a salt it's usually smaller, and in an alloy it also counts how the atoms share the space.", "Our own script averages the atoms' charges, and gives any maximum of the density on a bond between two like atoms of a non-metal or metalloid to those atoms.", "Electrons between the atoms, as in an electride, count as an atom's unless the density has a maximum there."], "values": {"mean_charges_e": {"Ti": 1.69, "C": -2.11, "O": -1.48}, "mean_basin_volumes_Å3": {"Ti": 8.4, "C": 12.0, "O": 11.2}}, "structure": {"origin_choice": 2, "cell": {"a": 6.103, "b": 8.594, "c": 18.168}, "sites": [["Ti", "16e", 0.3524, 0.125, 0.125], ["Ti", "32h", 0.114, 0.3645, 0.2117], ["C", "16g", 0.125, 0.125, 0.0414], ["O", "16g", 0.125, 0.125, 0.376], ["O", "16g", 0.125, 0.125, 0.5431]], "relaxed_in": "r²SCAN", "starting_structure": "a calculated one from the Alexandria database"}, "ground_state": {"method": "r²SCAN", "program": "our DFT code", "energy_above_hull_meV_per_atom": 51, "magnetic_order": "none"}, "run_times": {"this_property": ["Our DFT code, r²SCAN single point with Bader charges (24 atoms, 384 k-points): 18 s on 16 vCPUs (AMD EPYC)."]}}